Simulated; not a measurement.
{"formula": "Sc2Ir3Al", "space_group": "Cmmm", "property": "optical response and colour of a metal", "method": {"name": "r²SCAN", "program": "dft", "known_error": "In our tests on 21 metals, its reflectance near 633 nm missed the measured one by 4 percentage points in the median, but by 19 to 28 in copper, TiN and AuAl₂, and in an earlier test by 38 in VN."}, "notes": ["The spectrum is that of independent particles, without local fields or spin–orbit coupling. The free electrons' damping isn't calculated, but taken as 0.1 eV. The transitions between bands are smeared by 0.1 eV, and their lifetimes, which would smooth peaks and dips, are left out.", "A reflectance is a flat surface's at normal incidence, and the colour is that of its mirror reflection in daylight. They and ε are means over polarisations. The film is free-standing and has that mean ε, and the sunlight is AM1.5G. The sphere is far smaller than the wavelength, and a value for a range is a mean over photon energy.", "The lowest plasmon is taken as the first energy at which ε₁ rises through zero with an ε₂ under 2, or under 5 if that zero is sharp. The strongest peak of energy loss can lie far higher. Over 8 eV ε₁ often grazes zero, so the plasmon can be many eV wide, and another zero could have counted. Its energy hasn't been tested against measurement."], "structure": {"cell": {"a": 4.428, "b": 13.272, "c": 3.159}, "sites": [["Sc", "4i", 0, 0.3357, 0], ["Ir", "2c", 0.5, 0, 0.5], ["Ir", "4j", 0, 0.1609, 0.5], ["Al", "2a", 0, 0, 0]], "relaxed_in": "r²SCAN", "starting_structure": "a calculated one from the Alexandria database"}, "values": {"unscreened_plasma_energy_of_free_electrons_eV": 2.16, "least_unscreened_plasma_energy_over_polarisations_eV": 1.64, "polarisation_of_plasmon_and_onset": "along c", "lowest_plasmon_eV": 15.88, "interband_onset_eV": null, "reflectance_percent": {"450 nm": 42, "550 nm": 50, "633 nm": 55, "650 nm": 56}, "permittivity_at_633_nm": {"ε1": -2.4, "ε2": 17}, "interband_ε2": {"0.5 eV": 93, "0.75 eV": 76, "1 eV": 48, "1.25 eV": 35, "1.5 eV": 27, "2 eV": 17, "3 eV": 9.7, "5 eV": 15}, "plasmonic_quality_−ε1/ε2_at_633_nm": 0.14, "colour_CIELAB": {"L*": 76, "a*": 1, "b*": 10, "C*": 10}, "sunlight_absorbed_by_an_opaque_piece_percent": 43, "daylight_through_a_10_nm_film_percent": 29, "width_of_hyperbolic_range_eV": 0.0, "absorption_of_a_small_sphere_in_water_um2_per_um3": {"400 to 700 nm": 18, "700 to 1350 nm": 5.0}, "mean_interband_ε2_from_800_to_2500_nm": 54}, "ground_state": {"method": "r²SCAN", "program": "dft", "energy_above_hull_meV_per_atom": 29, "magnetic_order": "none"}, "notes_on_the_results": {"notes": ["The free electrons' plasma energy is 2.16 eV (1.7 along a, 1.6 along b and 2.9 along c). The plasmon is given for light polarised along c, where the crystal conducts best. That polarisation's ε₁ first rises through zero at 1.43 eV, but with an ε₂ of 15 that is too damped to count as a plasmon. The lowest zero that is sharp, or has little loss, is the plasmon at 15.88 eV.", "Up to 8 eV, the mean ε₂ of the transitions between bands has a local peak of 16 at 4.6 eV. For light polarised along c, the ε₂ of the transitions between bands is already over 1 at 0.3 eV, the lowest energy that is looked at, so no onset is given. A clear window, in which it stays under 1 just above the plasmon, is looked for only where the plasmon lies under 5 eV.", "At 633 nm, by axis, ε is −7.0 + 17i along a, −6.4 + 18i along b and 6.1 + 17i along c. Depending on the polarisation, it reflects 60% along a, 60% along b and 46% along c, a contrast of 14 points.", "Between 0.5 and 5 eV, a small sphere of it in water absorbs with its most prominent peak at 3.01 eV, where its cross-section for each volume is 23 μm² per μm³ and ε is 2.2 + 10i for the polarisation that absorbs most. By 5 eV that cross-section has risen further, to 33. The sphere's plasmon needs ε₁ near −3.5 and a small ε₂.", "From 1.44 eV to 2.56 eV, ε₁ is negative for one polarisation and positive for another, and that is the widest of several such stretches. But to count as hyperbolic it has to be larger in size than ε₂ in both, and no such range is 0.05 eV wide. Within that stretch it comes nearest at 2.00 eV, where ε is −6.2 + 16i along a, −5.8 + 17i along b and 6.6 + 17i along c."]}, "run_times": {"this_property": ["r²SCAN single point with independent-particle optics (6 atoms, 640 k-points, 54 empty bands): 43 min on 4 vCPUs (AMD EPYC)."]}}